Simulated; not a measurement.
{"material": "amorphous Y₀.₈Be₀.₂O₁.₄ on Si", "family": "amorphous insulators on silicon, germanium and other cubic channels", "design": {"channel": "Si", "host": "Y", "guest": "Be", "share": 0.2, "nitrogen": 0}, "what": "one periodic stack of amorphous Y₀.₈Be₀.₂O₁.₄ and Si(001), with two interfaces", "formula": "Be10Y40O86Si88", "method": "A stack is periodic, with two abrupt interfaces on Si(001), and has no native oxide, interlayer, hydrogen or fixed charge. The insulator has just enough extra anions to take the electrons of the faces' cut bonds. The insulator was melted and quenched between the faces by the learned potential PET-MAD, with every mass set to 25 u, under restraints that keep the channel whole, its back bonds free of anions, the anions apart and the film unpolarised. Then r²SCAN relaxed it for up to about eight steps at one k-point, with the channel's inner planes held, and lined up the two sides by the potentials at their atoms. The insulator's edges are medians over 6 cells of the glass alone, which PET-MAD quenched and r²SCAN relaxed. They are from PBE0 with 1/ε∞ of exact exchange, in one snapshot of PET-MAD's zero-point and 300 K vibrations. The channel's edges are HSE06's at r²SCAN's lattice, with the valence edge raised as spin–orbit coupling raises r²SCAN's. The code is our DFT code, but for the channel's lattice and spin–orbit shift and the glass's ε∞, which are VASP's.", "check_against_measurements": {"summary": "This method failed its check, against internal photoemission from one group on 12 channels and photoemission from seven groups on silicon. Between channels, a change in the insulator's conduction edge over the channel's valence edge was 0.68 eV off (root mean square), where 0.5 was allowed and predicting no change gives 0.70. A change of insulator was 0.69 eV off for electrons, against 0.64, and 0.87 for holes, against 0.92. Without silica, both were about twice as far off as predicting no change. Against internal photoemission, the conduction edges of insulators other than silica lay 0.5 eV too low on silicon, on average, and 0.5 eV too high on germanium. Barriers for holes were 0.7 eV too high on average, and Al₂O₃'s and HfO₂'s on silicon 0.9 to 2.3 eV too high. Nine of the alloy channels weren't compared, SiGe among them. The channel's gap, which the barrier for electrons subtracts, is unchecked, as are the density, the permittivity and the bonds.", "properties": {}}, "caveats": ["The potential feels no long-range field, and it sets where the ions near the interface end up, and so the interface's dipole. Melting eight pairs again in r²SCAN moved their mean barriers by up to 0.7 eV, and the standard errors leave that out.", "A stack has a gap if r²SCAN gives it over 0.3 eV at its one k-point. The others are averaged in, and the mean is unsound if they are the majority.", "By our own rule, a cell is partly crystallised if its cations' strongest Bragg peak is over half a perfect crystal's. Glassy ones have 0.15 to 0.4 of it, and some lie between.", "The hybrid's gaps of these glasses can miss those of real films by about 2 eV either way. Silica's is 9.9 eV against a measured 8.9 (Afanas'ev and Stesmans, 2000)."], "against_photoemission": "This very pair wasn't compared. In the check's Y₂O₃ on Si, the insulator's conduction edge over the channel's valence edge is 0.13 eV below the median of 2 series of measurements (whose values span 0.4 eV), and the barrier for holes is 0.14 eV below the median of 2 series of measurements (whose values span 0.8 eV). This design may miss by another amount.", "this_stack": {"electron_barrier_ev": 2.15, "hole_barrier_ev": 2.754, "r2scan_gap_at_one_k_point_ev": 0.921}, "mean_of_all_stacks": {"electron_barrier_ev": 2.03, "hole_barrier_ev": 2.875, "percent_with_a_gap": 90.0}, "partly_crystallised": false, "strongest_bragg_peak_of_the_cations": 0.289, "mean_atom_of_the_channel_faces": {"bonds_to_insulator_anions": 2.062, "bonds_to_insulator_cations": 0.0, "bonds_along_the_face": 0.0, "share_with_under_four_bonds": 0.0}, "largest_force_left_ev_angstrom": 0.125, "quench_ps": 13.8, "structure_from_learned_potential": {"lattice_angstrom": [[10.88, 0.0, 0.0], [0.0, 10.88, 0.0], [0.0, 0.0, 31.789]], "sites_fractional": [["Si", 0.0243, 0.0278, 0.4281], ["Si", 0.2506, 0.2281, 0.4454], ["Si", 0.9794, 0.4822, 0.4271], ["Si", 0.2607, 0.7818, 0.4282], ["Si", 0.4826, 0.9755, 0.4293], ["Si", 0.769, 0.2629, 0.4236], ["Si", 0.516, 0.5201, 0.4287], ["Si", 0.7245, 0.7302, 0.4325], ["Si", 0.1352, 0.3721, 0.3886], ["Si", 0.3739, 0.1288, 0.389], ["Si", 0.1276, 0.8866, 0.3841], ["Si", 0.3715, 0.6304, 0.3874], ["Si", 0.6238, 0.3785, 0.3854], ["Si", 0.8819, 0.1262, 0.3826], ["Si", 0.6221, 0.8679, 0.3861], ["Si", 0.8699, 0.6285, 0.3881], ["Si", 0.0075, 0.2558, 0.3421], ["Si", 0.2554, 0.0071, 0.342], ["Si", 0.9994, 0.7517, 0.3444], ["Si", 0.2495, 0.5008, 0.3438], ["Si", 0.4986, 0.2494, 0.3438], ["Si", 0.7492, 0.9972, 0.3434], ["Si", 0.4978, 0.7489, 0.3422], ["Si", 0.7513, 0.5024, 0.3426], ["Si", 0.125, 0.125, 0.2995], ["Si", 0.375, 0.375, 0.2995], ["Si", 0.125, 0.625, 0.2995], ["Si", 0.375, 0.875, 0.2995], ["Si", 0.625, 0.125, 0.2995], ["Si", 0.875, 0.375, 0.2995], ["Si", 0.625, 0.625, 0.2995], ["Si", 0.875, 0.875, 0.2995], ["Si", 0.0, 0.0, 0.2567], ["Si", 0.25, 0.25, 0.2567], ["Si", 0.0, 0.5, 0.2567], ["Si", 0.25, 0.75, 0.2567], ["Si", 0.5, 0.0, 0.2567], ["Si", 0.75, 0.25, 0.2567], ["Si", 0.5, 0.5, 0.2567], ["Si", 0.75, 0.75, 0.2567], ["Si", 0.125, 0.375, 0.2139], ["Si", 0.375, 0.125, 0.2139], ["Si", 0.125, 0.875, 0.2139], ["Si", 0.375, 0.625, 0.2139], ["Si", 0.625, 0.375, 0.2139], ["Si", 0.875, 0.125, 0.2139], ["Si", 0.625, 0.875, 0.2139], ["Si", 0.875, 0.625, 0.2139], ["Si", 0.0, 0.25, 0.1711], ["Si", 0.25, 0.0, 0.1711], ["Si", 0.0, 0.75, 0.1711], ["Si", 0.25, 0.5, 0.1711], ["Si", 0.5, 0.25, 0.1711], ["Si", 0.75, 0.0, 0.1711], ["Si", 0.5, 0.75, 0.1711], ["Si", 0.75, 0.5, 0.1711], ["Si", 0.125, 0.125, 0.1283], ["Si", 0.375, 0.375, 0.1283], ["Si", 0.125, 0.625, 0.1283], ["Si", 0.375, 0.875, 0.1283], ["Si", 0.625, 0.125, 0.1283], ["Si", 0.875, 0.375, 0.1283], ["Si", 0.625, 0.625, 0.1283], ["Si", 0.875, 0.875, 0.1283], ["Si", 0.0076, 0.9932, 0.0849], ["Si", 0.2427, 0.2555, 0.0873], ["Si", 0.9997, 0.4983, 0.0833], ["Si", 0.2513, 0.7489, 0.0837], ["Si", 0.5029, 0.9956, 0.085], ["Si", 0.7541, 0.2443, 0.0855], ["Si", 0.5015, 0.4985, 0.0872], ["Si", 0.7499, 0.7477, 0.0846], ["Si", 0.1194, 0.3686, 0.0394], ["Si", 0.3716, 0.1298, 0.049], ["Si", 0.1328, 0.8732, 0.0375], ["Si", 0.378, 0.6185, 0.0435], ["Si", 0.6235, 0.3687, 0.0457], ["Si", 0.8787, 0.1153, 0.0434], ["Si", 0.6214, 0.8651, 0.0401], ["Si", 0.873, 0.6215, 0.0397], ["Si", 0.0124, 0.2166, 0.9967], ["Si", 0.2429, 0.035, 0.0013], ["Si", 0.983, 0.7658, 0.9961], ["Si", 0.2736, 0.4741, 0.0018], ["Si", 0.4759, 0.2653, 0.0056], ["Si", 0.7732, 0.9704, 0.0023], ["Si", 0.5168, 0.7156, 0.9967], ["Si", 0.7213, 0.504, 0.001], ["O", 0.0256, 0.5122, 0.4753], ["O", 0.9203, 0.3638, 0.8822], ["Y", 0.5705, 0.0212, 0.5981], ["Y", 0.1721, 0.855, 0.7759], ["O", 0.7669, 0.6522, 0.8927], ["O", 0.2145, 0.943, 0.5313], ["Y", 0.757, 0.9843, 0.5039], ["O", 0.7599, 0.6142, 0.5499], ["Y", 0.2535, 0.1409, 0.5402], ["O", 0.2234, 0.5407, 0.961], ["O", 0.6051, 0.7671, 0.7883], ["Y", 0.7089, 0.2137, 0.9278], ["O", 0.1506, 0.6792, 0.806], ["O", 0.9201, 0.2125, 0.6241], ["O", 0.6351, 0.3963, 0.6267], ["O", 0.9014, 0.4699, 0.6155], ["O", 0.4543, 0.0454, 0.8019], ["O", 0.8831, 0.3643, 0.534], ["O", 0.4575, 0.0456, 0.6582], ["Y", 0.0677, 0.0679, 0.7108], ["Y", 0.4522, 0.0084, 0.7304], ["O", 0.0696, 0.1573, 0.8838], ["Y", 0.2707, 0.2966, 0.7406], ["O", 0.3892, 0.1439, 0.8921], ["Y", 0.024, 0.1101, 0.8164], ["O", 0.4529, 0.2104, 0.7276], ["O", 0.4921, 0.8046, 0.717], ["Y", 0.2191, 0.6574, 0.9077], ["O", 0.024, 0.7082, 0.9511], ["O", 0.4557, 0.4643, 0.4718], ["O", 0.31, 0.8358, 0.898], ["O", 0.7276, 0.0262, 0.9577], ["Y", 0.2867, 0.6137, 0.7028], ["Y", 0.5699, 0.5386, 0.8901], ["O", 0.6219, 0.2815, 0.7923], ["O", 0.8213, 0.8723, 0.8328], ["O", 0.938, 0.4891, 0.7016], ["O", 0.9899, 0.9523, 0.7692], ["O", 0.6941, 0.1416, 0.6397], ["O", 0.179, 0.7316, 0.4679], ["O", 0.1998, 0.3288, 0.483], ["O", 0.1695, 0.9715, 0.83], ["O", 0.8636, 0.7445, 0.7638], ["O", 0.8827, 0.1369, 0.6991], ["Y", 0.3128, 0.6517, 0.5875], ["Y", 0.7513, 0.8945, 0.9017], ["O", 0.124, 0.1335, 0.4469], ["O", 0.2155, 0.0988, 0.6089], ["Be", 0.5481, 0.431, 0.5912], ["O", 0.6191, 0.6063, 0.9852], ["O", 0.3772, 0.5694, 0.8755], ["Be", 0.9928, 0.2538, 0.9052], ["O", 0.656, 0.5989, 0.7241], ["Y", 0.9994, 0.2801, 0.4916], ["Y", 0.5494, 0.211, 0.5061], ["Y", 0.2955, 0.5441, 0.8112], ["O", 0.9044, 0.5055, 0.815], ["Y", 0.5475, 0.4404, 0.753], ["Y", 0.473, 0.2235, 0.8343], ["O", 0.6916, 0.1312, 0.5494], ["Y", 0.0354, 0.381, 0.6563], ["O", 0.7043, 0.0809, 0.876], ["Be", 0.8254, 0.1592, 0.6565], ["O", 0.3718, 0.8757, 0.4467], ["O", 0.9442, 0.2466, 0.9523], ["O", 0.2534, 0.96, 0.7195], ["O", 0.3952, 0.6805, 0.52], ["Y", 0.7044, 0.7951, 0.7183], ["Y", 0.7544, 0.5089, 0.6719], ["Y", 0.574, 0.5739, 0.5248], ["Y", 0.0306, 0.7438, 0.6543], ["O", 0.3783, 0.3697, 0.9887], ["O", 0.1089, 0.7173, 0.7184], ["Be", 0.3252, 0.4107, 0.6527], ["O", 0.0577, 0.1657, 0.5413], ["O", 0.4034, 0.4366, 0.6935], ["Y", 0.616, 0.9485, 0.8179], ["Y", 0.2905, 0.9306, 0.6439], ["O", 0.6776, 0.3443, 0.7087], ["Be", 0.2552, 0.2038, 0.6384], ["O", 0.3279, 0.0293, 0.9591], ["O", 0.8716, 0.8651, 0.9831], ["O", 0.0665, 0.5469, 0.8803], ["O", 0.3577, 0.175, 0.478], ["O", 0.2085, 0.4899, 0.6481], ["Y", 0.7408, 0.1789, 0.7455], ["Y", 0.2452, 0.5388, 0.4888], ["Y", 0.7913, 0.7755, 0.5846], ["O", 0.6215, 0.6206, 0.4486], ["Y", 0.9104, 0.5521, 0.9253], ["O", 0.552, 0.0013, 0.4747], ["O", 0.1717, 0.2291, 0.678], ["Y", 0.055, 0.8439, 0.5166], ["O", 0.9606, 0.9757, 0.4709], ["O", 0.2364, 0.7352, 0.6458], ["O", 0.6306, 0.5193, 0.8252], ["O", 0.5698, 0.8491, 0.8824], ["O", 0.8773, 0.3664, 0.4372], ["O", 0.636, 0.876, 0.5539], ["Y", 0.9571, 0.5389, 0.5533], ["Be", 0.9849, 0.4681, 0.8528], ["Y", 0.2317, 0.0213, 0.8901], ["O", 0.6665, 0.9895, 0.7482], ["O", 0.1248, 0.1198, 0.9861], ["O", 0.1891, 0.4813, 0.749], ["O", 0.8052, 0.7373, 0.656], ["O", 0.5859, 0.3746, 0.547], ["O", 0.4458, 0.0904, 0.5516], ["Be", 0.893, 0.8653, 0.7884], ["O", 0.7645, 0.4362, 0.9578], ["Be", 0.4187, 0.1247, 0.9376], ["O", 0.1715, 0.5528, 0.5488], ["Y", 0.761, 0.6679, 0.819], ["Y", 0.0118, 0.0581, 0.5954], ["Be", 0.4489, 0.8214, 0.9081], ["Y", 0.014, 0.5823, 0.7579], ["Y", 0.7667, 0.297, 0.5829], ["O", 0.7284, 0.1932, 0.4666], ["O", 0.4793, 0.5504, 0.5885], ["O", 0.5238, 0.1937, 0.9629], ["O", 0.1276, 0.1815, 0.7652], ["Y", 0.5302, 0.2545, 0.6665], ["O", 0.0583, 0.939, 0.6521], ["O", 0.8597, 0.209, 0.7981], ["O", 0.3717, 0.3599, 0.7991], ["Y", 0.7642, 0.3522, 0.832], ["O", 0.3588, 0.2952, 0.6272], ["O", 0.8966, 0.9369, 0.554], ["O", 0.7729, 0.7976, 0.4738], ["Be", 0.5069, 0.7189, 0.756], ["O", 0.3992, 0.853, 0.5919], ["O", 0.47, 0.7522, 0.9508], ["O", 0.6151, 0.3398, 0.8847], ["O", 0.4123, 0.6156, 0.7628], ["Y", 0.4206, 0.8825, 0.5243], ["O", 0.9971, 0.7309, 0.5793]]}, "structure_after_r2scan": {"lattice_angstrom": [[10.88, 0.0, 0.0], [0.0, 10.88, 0.0], [0.0, 0.0, 31.789]], "sites_fractional": [["Si", 0.0247, 0.0288, 0.4275], ["Si", 0.249, 0.232, 0.4436], ["Si", 0.9801, 0.4827, 0.4265], ["Si", 0.2619, 0.7822, 0.4276], ["Si", 0.4832, 0.9762, 0.4285], ["Si", 0.7698, 0.2635, 0.4231], ["Si", 0.5156, 0.5207, 0.4279], ["Si", 0.7239, 0.7312, 0.4314], ["Si", 0.1361, 0.3723, 0.3891], ["Si", 0.3736, 0.1293, 0.3894], ["Si", 0.1278, 0.8869, 0.3838], ["Si", 0.3714, 0.6305, 0.3868], ["Si", 0.6228, 0.3781, 0.3853], ["Si", 0.8814, 0.1264, 0.3823], ["Si", 0.6218, 0.8688, 0.3856], ["Si", 0.8705, 0.6294, 0.3881], ["Si", 0.008, 0.256, 0.3421], ["Si", 0.2562, 0.0075, 0.3418], ["Si", 0.9998, 0.752, 0.344], ["Si", 0.249, 0.5003, 0.3436], ["Si", 0.4979, 0.2484, 0.3435], ["Si", 0.7495, 0.9973, 0.343], ["Si", 0.4981, 0.7493, 0.3417], ["Si", 0.7515, 0.5023, 0.3426], ["Si", 0.125, 0.125, 0.2995], ["Si", 0.375, 0.375, 0.2995], ["Si", 0.125, 0.625, 0.2995], ["Si", 0.375, 0.875, 0.2995], ["Si", 0.625, 0.125, 0.2995], ["Si", 0.875, 0.375, 0.2995], ["Si", 0.625, 0.625, 0.2995], ["Si", 0.875, 0.875, 0.2995], ["Si", 0.0, 0.0, 0.2567], ["Si", 0.25, 0.25, 0.2567], ["Si", 0.0, 0.5, 0.2567], ["Si", 0.25, 0.75, 0.2567], ["Si", 0.5, 0.0, 0.2567], ["Si", 0.75, 0.25, 0.2567], ["Si", 0.5, 0.5, 0.2567], ["Si", 0.75, 0.75, 0.2567], ["Si", 0.125, 0.375, 0.2139], ["Si", 0.375, 0.125, 0.2139], ["Si", 0.125, 0.875, 0.2139], ["Si", 0.375, 0.625, 0.2139], ["Si", 0.625, 0.375, 0.2139], ["Si", 0.875, 0.125, 0.2139], ["Si", 0.625, 0.875, 0.2139], ["Si", 0.875, 0.625, 0.2139], ["Si", 0.0, 0.25, 0.1711], ["Si", 0.25, 0.0, 0.1711], ["Si", 0.0, 0.75, 0.1711], ["Si", 0.25, 0.5, 0.1711], ["Si", 0.5, 0.25, 0.1711], ["Si", 0.75, 0.0, 0.1711], ["Si", 0.5, 0.75, 0.1711], ["Si", 0.75, 0.5, 0.1711], ["Si", 0.125, 0.125, 0.1283], ["Si", 0.375, 0.375, 0.1283], ["Si", 0.125, 0.625, 0.1283], ["Si", 0.375, 0.875, 0.1283], ["Si", 0.625, 0.125, 0.1283], ["Si", 0.875, 0.375, 0.1283], ["Si", 0.625, 0.625, 0.1283], ["Si", 0.875, 0.875, 0.1283], ["Si", 0.0068, 0.9945, 0.0847], ["Si", 0.2429, 0.255, 0.0872], ["Si", 0.9993, 0.4987, 0.0832], ["Si", 0.2508, 0.7492, 0.0837], ["Si", 0.5029, 0.9955, 0.0849], ["Si", 0.7533, 0.2451, 0.0856], ["Si", 0.5007, 0.4994, 0.0869], ["Si", 0.7495, 0.7478, 0.0842], ["Si", 0.1177, 0.3678, 0.0395], ["Si", 0.3723, 0.1297, 0.0488], ["Si", 0.1322, 0.8745, 0.0372], ["Si", 0.3761, 0.6189, 0.0429], ["Si", 0.6233, 0.3691, 0.0454], ["Si", 0.8769, 0.1166, 0.0432], ["Si", 0.6198, 0.8648, 0.0393], ["Si", 0.8732, 0.6221, 0.039], ["Si", 0.0113, 0.2161, 0.9966], ["Si", 0.242, 0.0369, 0.0011], ["Si", 0.9815, 0.7683, 0.9957], ["Si", 0.271, 0.4738, 0.002], ["Si", 0.4739, 0.2675, 0.0052], ["Si", 0.7721, 0.9716, 0.0021], ["Si", 0.5152, 0.7141, 0.9959], ["Si", 0.7206, 0.505, 0.0006], ["O", 0.0264, 0.5124, 0.4747], ["O", 0.9208, 0.3669, 0.882], ["Y", 0.5688, 0.0238, 0.5976], ["Y", 0.1709, 0.8584, 0.7759], ["O", 0.765, 0.6542, 0.8924], ["O", 0.2168, 0.942, 0.5296], ["Y", 0.7577, 0.9862, 0.5035], ["O", 0.7615, 0.6167, 0.5491], ["Y", 0.253, 0.1414, 0.538], ["O", 0.2181, 0.5378, 0.961], ["O", 0.603, 0.7717, 0.7886], ["Y", 0.7084, 0.2174, 0.9286], ["O", 0.1492, 0.6826, 0.8046], ["O", 0.9194, 0.2151, 0.6235], ["O", 0.6348, 0.4006, 0.6265], ["O", 0.9024, 0.4742, 0.6162], ["O", 0.4546, 0.0513, 0.802], ["O", 0.8852, 0.365, 0.5347], ["O", 0.4568, 0.0492, 0.6582], ["Y", 0.0667, 0.0704, 0.7106], ["Y", 0.4517, 0.0118, 0.7309], ["O", 0.0693, 0.161, 0.8831], ["Y", 0.2708, 0.2999, 0.7403], ["O", 0.3888, 0.1459, 0.8917], ["Y", 0.0241, 0.1151, 0.816], ["O", 0.4531, 0.2136, 0.7274], ["O", 0.4905, 0.8076, 0.7171], ["Y", 0.2188, 0.659, 0.909], ["O", 0.0248, 0.7135, 0.9503], ["O", 0.4558, 0.4659, 0.4713], ["O", 0.308, 0.8378, 0.8969], ["O", 0.7251, 0.0288, 0.9577], ["Y", 0.2855, 0.6172, 0.7032], ["Y", 0.5687, 0.5407, 0.8903], ["O", 0.6216, 0.2839, 0.7924], ["O", 0.8201, 0.8768, 0.8329], ["O", 0.9351, 0.4906, 0.7024], ["O", 0.9886, 0.9563, 0.769], ["O", 0.6933, 0.1453, 0.6396], ["O", 0.1807, 0.7321, 0.4674], ["O", 0.1983, 0.3281, 0.4833], ["O", 0.1682, 0.9757, 0.8296], ["O", 0.8626, 0.7486, 0.7642], ["O", 0.8825, 0.1418, 0.6988], ["Y", 0.3153, 0.6573, 0.5868], ["Y", 0.7485, 0.898, 0.9023], ["O", 0.1229, 0.1347, 0.4465], ["O", 0.2157, 0.1022, 0.6075], ["Be", 0.5487, 0.4357, 0.5909], ["O", 0.6176, 0.6056, 0.9837], ["O", 0.3761, 0.5716, 0.8752], ["Be", 0.9925, 0.257, 0.905], ["O", 0.6558, 0.6022, 0.7247], ["Y", 0.9977, 0.2793, 0.4913], ["Y", 0.5491, 0.2129, 0.5054], ["Y", 0.2928, 0.5469, 0.8115], ["O", 0.9028, 0.5098, 0.8151], ["Y", 0.5468, 0.4442, 0.7538], ["Y", 0.4727, 0.2291, 0.8349], ["O", 0.6905, 0.1337, 0.5491], ["Y", 0.0329, 0.3822, 0.6574], ["O", 0.7029, 0.0844, 0.8757], ["Be", 0.825, 0.1623, 0.6561], ["O", 0.3725, 0.8766, 0.4459], ["O", 0.9432, 0.2462, 0.9519], ["O", 0.2527, 0.9626, 0.7193], ["O", 0.3969, 0.6833, 0.5195], ["Y", 0.7028, 0.7981, 0.7189], ["Y", 0.7534, 0.5125, 0.6723], ["Y", 0.5747, 0.5766, 0.524], ["Y", 0.0313, 0.7449, 0.6537], ["O", 0.3761, 0.3709, 0.9881], ["O", 0.1076, 0.7201, 0.7178], ["Be", 0.3225, 0.4132, 0.6535], ["O", 0.0566, 0.1623, 0.5402], ["O", 0.4018, 0.4398, 0.6938], ["Y", 0.6154, 0.9538, 0.8187], ["Y", 0.2898, 0.9342, 0.6441], ["O", 0.6761, 0.3486, 0.7088], ["Be", 0.2545, 0.2067, 0.6374], ["O", 0.3263, 0.0313, 0.9586], ["O", 0.8704, 0.8673, 0.9819], ["O", 0.0653, 0.5524, 0.8799], ["O", 0.3585, 0.1784, 0.4764], ["O", 0.2049, 0.4912, 0.6496], ["Y", 0.7397, 0.1829, 0.7454], ["Y", 0.2453, 0.5394, 0.4886], ["Y", 0.7915, 0.7776, 0.5843], ["O", 0.6216, 0.6209, 0.4475], ["Y", 0.9103, 0.5564, 0.9259], ["O", 0.5525, 0.0037, 0.4738], ["O", 0.1715, 0.2295, 0.6773], ["Y", 0.0555, 0.8443, 0.5158], ["O", 0.961, 0.975, 0.4702], ["O", 0.2379, 0.7376, 0.6455], ["O", 0.6295, 0.5216, 0.825], ["O", 0.5671, 0.8528, 0.8825], ["O", 0.8775, 0.3675, 0.4366], ["O", 0.6359, 0.8787, 0.5535], ["Y", 0.958, 0.5406, 0.5535], ["Be", 0.9831, 0.4725, 0.8531], ["Y", 0.231, 0.0238, 0.8898], ["O", 0.6652, 0.9931, 0.7482], ["O", 0.1237, 0.1201, 0.9852], ["O", 0.1874, 0.4837, 0.7491], ["O", 0.8045, 0.7423, 0.6558], ["O", 0.5852, 0.3778, 0.5467], ["O", 0.4458, 0.0926, 0.5505], ["Be", 0.8912, 0.8698, 0.7887], ["O", 0.7651, 0.4374, 0.9573], ["Be", 0.4177, 0.1265, 0.9375], ["O", 0.1726, 0.5583, 0.5486], ["Y", 0.7592, 0.672, 0.8195], ["Y", 0.0116, 0.0601, 0.5951], ["Be", 0.4461, 0.8225, 0.9077], ["Y", 0.0124, 0.586, 0.758], ["Y", 0.765, 0.2993, 0.5827], ["O", 0.732, 0.1943, 0.4667], ["O", 0.4813, 0.5558, 0.5879], ["O", 0.5221, 0.1971, 0.9623], ["O", 0.1284, 0.1838, 0.7644], ["Y", 0.5291, 0.2587, 0.6665], ["O", 0.0601, 0.9408, 0.6514], ["O", 0.8605, 0.2144, 0.7973], ["O", 0.3719, 0.3643, 0.7985], ["Y", 0.7639, 0.355, 0.8323], ["O", 0.3577, 0.2995, 0.6272], ["O", 0.897, 0.938, 0.5535], ["O", 0.7699, 0.7993, 0.473], ["Be", 0.504, 0.724, 0.7567], ["O", 0.3998, 0.8577, 0.5917], ["O", 0.4652, 0.7492, 0.95], ["O", 0.6144, 0.3418, 0.8844], ["O", 0.41, 0.6201, 0.7633], ["Y", 0.4221, 0.8852, 0.5236], ["O", 0.9965, 0.7331, 0.5794]]}, "definitions": "The barrier for holes is the channel's valence edge less the insulator's, and that for electrons is the insulator's conduction edge less the channel's. By our own rule, the glass's valence edge passes over one filled level for every 20 anions, which in oxides usually puts it 0.2 to 0.7 eV under the highest, and with nitrogen can put it further. Its conduction edge passes over up to as many empty levels that are spread over fewer than ten atoms.", "run_times": ["r²SCAN and HSE06 on the channel's crystal in our DFT code (8 atoms): 26 s on 16 vCPUs (Intel Xeon).", "melt, quench and vibrations of the glass with PET-MAD, 6 runs (108 atoms): 1,020 to 1,304 s each on 4 vCPUs (Intel Xeon).", "r²SCAN relaxation of the glass in our DFT code, 6 runs (108 atoms): 261 to 373 s each on 16 vCPUs (Intel Xeon).", "levels of the glass in our DFT code, once with HSE06 and twice with dielectric-dependent PBE0, 6 runs (108 atoms): 363 to 672 s each on 16 vCPUs (AMD EPYC, Intel Xeon).", "melt and quench of the insulator on the channel with PET-MAD, 10 runs (224 atoms): 457 to 1,661 s each on 16 vCPUs (AMD EPYC, Intel Xeon).", "r²SCAN relaxation of the stack in our DFT code, 10 runs (224 atoms): 122 to 315 s each on 16 vCPUs (AMD EPYC, Intel Xeon)."]}